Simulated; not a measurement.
{"formula": "YPdAs", "space_group": "Pnma", "property": "Seebeck coefficient against doping and temperature", "of": {"carriers": "holes"}, "method": {"name": "Boltzmann equation at a constant relaxation time, on HSE06's bands with spin–orbit coupling, as our own script fitted them to its levels and r²SCAN's", "program": "The DFT code and BoltzTraP2 26.3.1", "known_error": "In our tests on five undoped semimetals at 300 K, it had the wrong sign in two, and missed the measured coefficients by 8 to 79 μV/K, while it gave another, Fe₂VAl, a false gap of about 1 eV. In later tests with the DFT code on ScAs and WSi₂, whose bands overlap by over 1 eV, it had the right signs, and missed their small coefficients by up to 7 μV/K. In our tests on 16 doped crystals with gaps under 1 eV in r²SCAN, it missed 66 measured coefficients by 20 μV/K in the median, and nine in ten by under 70."}, "notes": ["BoltzTraP2 interpolated the bands from 462 k-points that symmetry leaves distinct, and misses further points near the edges by about 4 meV.", "Each mass is that of one parabolic band with as many holes and the same conductivity or Seebeck coefficient. Those are of the holes alone, and count the undoped crystal's own among them.", "The values without an axis are for grains of all orientations side by side.", "While one sign of carrier conducts, the coefficient depends on how the relaxation time changes with energy, and not on its length. The second set of values has scattering in proportion to the density of states, which in doped crystals missed measurements by more, nearly always falling short, and sometimes had the wrong sign.", "Doping only moves the Fermi level in the static crystal's bands, which is crude at 10²¹ per cm³. Phonon drag and polarons are left out, and whether the crystal can be so doped or so heated isn't calculated."], "caution": "Some of these results are doubtful; see the notes after them.", "values": {"net_doping_per_cm3": [1e+18, 1e+19, 1e+20, 1e+21], "seebeck_coefficient_microvolt_per_K": {"300 K": [15, 104, 38, null], "600 K": [-3, 21, 67, null], "900 K": [-10, 0, 60, null]}, "seebeck_coefficient_with_scattering_by_density_of_states_microvolt_per_K": {"300 K": [23, 75, 36, null], "600 K": [60, 68, 56, null], "900 K": [73, 73, 62, null]}, "seebeck_coefficient_by_axis_microvolt_per_K": {"a": {"300 K": [5, 91, 46, null], "600 K": [-45, -15, 76, null], "900 K": [-56, -43, 56, null]}, "b": {"300 K": [34, 113, 34, null], "600 K": [19, 40, 64, null], "900 K": [13, 21, 61, null]}, "c": {"300 K": [-39, 75, 46, null], "600 K": [-47, -18, 76, null], "900 K": [-51, -38, 58, null]}}, "conductivity_over_relaxation_time_1e18_per_ohm_m_s": {"300 K": [2.5, 3.2, 14, null], "600 K": [6.7, 6.9, 13, null], "900 K": [11, 11, 14, null]}, "conductivity_over_relaxation_time_by_axis_1e18_per_ohm_m_s": {"a": {"300 K": [0.71, 0.92, 3.6, null], "600 K": [2.0, 2.0, 3.7, null], "900 K": [3.6, 3.6, 4.3, null]}, "b": {"300 K": [5.1, 6.9, 30, null], "600 K": [13, 14, 28, null], "900 K": [21, 22, 29, null]}, "c": {"300 K": [1.7, 1.9, 8.4, null], "600 K": [4.7, 4.6, 8.4, null], "900 K": [8.1, 8.1, 9.8, null]}}, "undoped_seebeck_coefficient_microvolt_per_K": {"300 K": 0, "600 K": -6, "900 K": -12}, "undoped_seebeck_coefficient_with_scattering_by_density_of_states_microvolt_per_K": {"300 K": 15, "600 K": 59, "900 K": 72}, "undoped_seebeck_coefficient_by_axis_microvolt_per_K": {"a": {"300 K": -10, "600 K": -48, "900 K": -57}, "b": {"300 K": 19, "600 K": 16, "900 K": 12}, "c": {"300 K": -54, "600 K": -50, "900 K": -52}}, "undoped_conductivity_over_relaxation_time_1e18_per_ohm_m_s": {"300 K": 2.5, "600 K": 6.7, "900 K": 11}, "undoped_conductivity_over_relaxation_time_by_axis_1e18_per_ohm_m_s": {"a": {"300 K": 0.71, "600 K": 2.0, "900 K": 3.6}, "b": {"300 K": 5.0, "600 K": 13, "900 K": 21}, "c": {"300 K": 1.7, "600 K": 4.7, "900 K": 8.1}}, "undoped_carriers_of_each_sign_per_cm3": {"300 K": 5.2e+18, "600 K": 2.3e+19, "900 K": 5.2e+19}, "fermi_level_below_the_valence_band_top_eV": {"300 K": [0.0, 0.02, 0.15, null], "600 K": [0.01, 0.02, 0.14, null], "900 K": [0.04, 0.05, 0.14, null]}, "conductivity_mass_in_electron_masses": {"300 K": [0.12, 0.12, 0.2, null], "600 K": [0.17, 0.17, 0.22, null], "900 K": [0.22, 0.22, 0.25, null]}, "seebeck_mass_in_electron_masses": {"300 K": [0.43, 0.43, 0.27, null], "600 K": [0.36, 0.36, 0.3, null], "900 K": [0.32, 0.32, 0.3, null]}, "highest_power_factor_over_relaxation_time_1e10_W_per_m_K2_s": {"300 K": 6.3, "600 K": 6.2, "900 K": 7.3}, "doping_at_that_power_factor_per_cm3": {"300 K": 3e+19, "600 K": 8e+19, "900 K": 2e+20}, "seebeck_coefficient_at_that_power_factor_microvolt_per_K": {"300 K": 107, "600 K": 72, "900 K": 60}, "gap_of_these_bands_eV": 0.02}, "structure": {"cell": {"a": 7.071, "b": 4.122, "c": 7.917}, "sites": [["Y", "4c", 0.0307, 0.25, 0.1923], ["Pd", "4c", 0.1445, 0.25, 0.5627], ["As", "4c", 0.2488, 0.25, 0.8802]], "relaxed_in": "r²SCAN", "starting_structure": "a calculated one from the Alexandria database"}, "ground_state": {"method": "r²SCAN", "program": "dft", "energy_above_hull_meV_per_atom": 0, "magnetic_order": "none"}, "notes_on_the_results": {"notes": ["The bands are r²SCAN's, corrected by a fit to HSE06's own levels at 51 k-points. Near the edges the fit misses a point that is left out of it by about 9 meV, on average.", "The bands have a gap of 0.02 eV, against next to no gap or overlap in r²SCAN with spin–orbit coupling. A narrow gap or an overlap can change much with the method, and these results with it. HSE06 was made self-consistent on a thin k-mesh, which can widen a narrow gap by about 0.05 eV.", "Within 0.3 eV of their top, the valence bands have maxima at a point near k = (0.25, 0, 0.02) (2 valleys) and at a point near k = (0.02, 0, 0.17) (2 valleys, 0.01 eV lower). Here k is in the reciprocal axes of the conventional cell. Valleys with a barrier of under 15 meV between them count as one.", "If the real crystal has a gap, even HSE06 may leave it too narrow or closed, since the structure was relaxed without one, which can move the bonds that set it.", "The undoped crystal's own electrons and holes change the coefficient by 10 μV/K or more up to 10¹⁹ per cm³ at 300 K, up to 10²⁰ at 600 K and up to 10²⁰ at 900 K, and the second set's often at heavier doping and lower temperature too. Those values, of which some even have their sign reversed, hang on the gap, and on giving electrons and holes the same relaxation time.", "The undoped values hang on the gap, and the coefficient above all on the assumption that electrons and holes have the same relaxation time. At 600 and 900 K the two sets disagree even in its sign, so the bands alone don't settle it.", "A null Seebeck coefficient at one doping is where the Fermi level would lie over 0.5 eV beyond the gap, which wasn't calculated.", "The highest power factor is sought among the dopings of 10¹⁷ to 10²¹ per cm³ that give the coefficient the carriers' own sign, and leave the Fermi level within 0.5 eV of the gap. At 600 and 900 K its coefficient is under 100 μV/K in size, so the carriers' own conduction of heat would leave a poor thermoelectric.", "The remaining notes are on the crystal's structure and ground state.", "The ground state's bands, in r²SCAN, touch or overlap only slightly, and that functional can close a real gap."]}, "run_times": {"this_property": ["r²SCAN+SOC single point with band energies, 11 runs (12 atoms, 224 k-points): from 26 s (bands at 9 k-points) to 60 s (bands at 86 k-points) on 16 vCPUs (AMD EPYC), summing to 8.3 min.", "Gaussian-process model of a hybrid's correction to the bands, 4 runs: 1 to 2 s each on 4 vCPUs (AMD EPYC), summing to 6 s.", "HSE06+SOC single point with band energies, 4 runs (12 atoms, 16 k-points, light settings): from 1.9 min (bands at 9 k-points) to 2.7 min (bands at 12 k-points) on 16 vCPUs (AMD EPYC), summing to 9.5 min.", "BoltzTraP2, band interpolation and Boltzmann transport (12 atoms, 8 bands, 462 irreducible k-points): 14 s on 4 vCPUs (AMD EPYC).", "BoltzTraP2, band interpolation and search for valleys (12 atoms, 8 bands, 462 irreducible k-points): 11 s on 4 vCPUs (AMD EPYC).", "Together these used 4.8 vCPU-hours."]}}